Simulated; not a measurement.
{"title": "an adsorbed RuI taking I from the terrace, and leaving as RuI₂, on Ru(0001) with 4 I on the cell's terrace", "sort": "a metal adatom's uptake of a ligand, and its desorption", "process": "chemical etching, by neutral molecules or atoms in a vacuum, with no ions, light or solvent", "equation": "*RuI + *I → RuI₂(g)", "notation": "A star marks an atom or group that is bound to the metal, and (g) one molecule in the gas. The adatom is written with every ligand that touches it, whether or not that also touches the terrace.", "surface": "Ru(0001), with one Ru adatom as *RuI, and 4 further I on the terrace in each cell (4.0 per nm²). A learned potential relaxed 240 arrangements, and DFT 3 of the lowest that have just those ligands on the adatom, a further I near it and a whole terrace. The lowest that kept those ligands and the terrace in DFT is used, and another form may be lower.", "series": [{"series": "A metal's adatom takes a ligand from the terrace and desorbs (the element that it takes: I; the atoms of that element that it already has: 1; its other ligands, which are O atoms: 0; the atoms of that element on the cell's terrace: 4)", "what_changes": "the metal and its face", "here": "Ru on Ru(0001)"}, {"series": "A metal's adatom takes a ligand from the terrace and desorbs (the metal and its face: Ru on Ru(0001); the atoms of that element that it already has: 1; its other ligands, which are O atoms: 0; the atoms of that element on the cell's terrace: 4)", "what_changes": "the element that it takes", "here": "I"}, {"series": "A metal's adatom takes a ligand from the terrace and desorbs (the metal and its face: Ru on Ru(0001); the element that it takes: I; the atoms of that element that it already has: 1; its other ligands, which are O atoms: 0)", "what_changes": "the atoms of that element on the cell's terrace", "here": 4}], "method": {"slab": "The slab was cut from the bulk crystal, with 4 atomic layers. The lowest 2 are held at the bulk's places. For this record DFT relaxed all but the 32 held atoms of the slab's 70 (Ru₆₅I₅), in a periodic cell of 10.79 by 10.79 Å at 120° (1.01 nm²) that is 22.5 Å high.", "dft": "Plane-wave PAW DFT, with a cutoff of 510 eV (around which the plane waves fade out), a 3×3 mesh of k-points shifted from Γ by 0.5 and 0.5 of a step, Gaussian smearing of 0.2 eV and a dipole correction. Each gas is one molecule in a box, at the same cutoff. Structures were converged on r²SCAN+rVV10's own forces, to 0.03 eV/Å unless a doubt says otherwise, by our optimiser, in which a learned potential only chooses the next point. Each energy is then a single point with a search for lower electronic states, magnetic ones included. The values in rev-vdW-DF2 and RPBE are such single points on r²SCAN+rVV10's structures, and not those methods' own minima or saddles. RPBE has no dispersion term, so can put a state that dispersion binds, as it does a large adsorbed molecule, far too high.", "search": "Paths were searched with the potential PET-MAD (PET-MAD-S 1.6, learned from r²SCAN without spin), with D3(BJ) added. From 6 choices of reacting atoms it relaxed 400 poses with the bonds half made, tried to climb from 48 of them to saddles, and drove the bonds from 40 other starts, and found 54 paths, repeats included. The choices were of these sorts: with I pulled along the terrace; with I pulled off the terrace. 4 of the lowest paths were then tried in DFT. The record gives the lowest, preferring those without side reactions. Each saddle has a negative curvature in DFT, and was followed down on both sides. A lower path, or another reaction altogether, may exist. Beside those counts, a second search from 63 new starts, with another learned potential, offered DFT one further path. Lastly, a learned potential tried 58 hops, turns and uptakes, in search of a lower route, with any minima that the terrace's symmetry or an exchange of like atoms relates taken as one. That gave none.", "zero_point_terms": "They are harmonic, from the vibrations of 8 atoms at and around the reacting bonds, with all the others held.", "warnings": "The optimiser's points go through the program's interface for dynamics, which can warn of a trajectory's energy whenever the search jumps to an unrelated structure. A real change of electronic state at a given structure shows against its single point, and is then listed as a doubt."}, "known_errors": ["This sort of step hasn't been checked against measurements. In a related check of 14 measured bonds of H, O, Cl and I atoms to metals, r²SCAN+rVV10 overbound by a mean 12% (28% in the four with a halogen), where RPBE erred by 5%.", "In 25 such steps whose site and path were searched again, from other seeds and harder, the barrier moved by a mean 0.09 eV (16%). It fell by 0.1 to 0.2 eV in four, and rose by 0.1 to 0.5 eV in six. ", "Energies are electronic ones, extrapolated to no smearing, with no zero-point, thermal or entropy terms and no spin–orbit coupling. They hold for this slab and coverage, and the slab's size wasn't varied for this case.", "The adatom stands for one that a step edge, an ion or earlier etching has supplied, and the cost of making it isn't included. Real metals often etch through a thicker reacted layer, or as dimers and trimers, which weren't calculated."], "doubts": ["The leaving molecule has an open shell, for which semilocal DFT without spin–orbit coupling is less sure. That bears only on the energies to the gas."], "reacting_bonds": {"mechanism_searched": "The adatom binds one more I, which may also stay bound to the terrace. The path ends at the adsorbed RuI₂, if that has a minimum, and the desorption is then given only as an energy.", "bonds_to_form": ["Ru65–I67"], "bonds_free_to_break_or_stay": ["Ru59–I67", "Ru64–I67", "Ru60–I67"]}, "outcome": "One saddle was found on the path. The step's largest rise is from the surface before the step to the products apart. At the path's end the new ligand is on 3 terrace atoms.", "values": [{"quantity": "barrier", "definition": "The energy of the saddle less that of the surface before the step.", "eV": {"r²SCAN+rVV10": 0.27, "rev-vdW-DF2": 0.25, "RPBE": 0.23}, "agreement": "The slab's 2 methods with dispersion span 0.02 eV, or 7% of r²SCAN+rVV10's value.", "zero_point_term_to_add_eV": {"r²SCAN+rVV10": -0.01}}, {"quantity": "reverse barrier", "definition": "The energy of the saddle less that of the path's end.", "eV": {"r²SCAN+rVV10": 0.07, "rev-vdW-DF2": 0.09, "RPBE": 0.06}, "agreement": "The slab's 2 methods with dispersion span 0.02 eV.", "zero_point_term_to_add_eV": {"r²SCAN+rVV10": 0.0}}, {"quantity": "largest rise", "definition": "Each method's own largest rise from one state to a later one, between the reactants and the products, among the states that it calculated. In r²SCAN+rVV10 it's from the surface before the step to the products apart.", "eV": {"r²SCAN+rVV10": 5.53, "rev-vdW-DF2": 5.73, "RPBE": 3.75}, "agreement": "The slab's 2 methods with dispersion span 0.20 eV, or 4% of r²SCAN+rVV10's value.", "zero_point_term_to_add_eV": {"r²SCAN+rVV10": -0.03}}, {"quantity": "reaction energy", "definition": "The energy of the products apart less that of the surface before the step. It's negative where the step releases energy. The surface after is the lowest of 3 relaxed forms.", "eV": {"r²SCAN+rVV10": 5.53, "rev-vdW-DF2": 5.73, "RPBE": 3.75}, "agreement": "The slab's 2 methods with dispersion agree on the sign, and span 0.20 eV, or 4% of r²SCAN+rVV10's value. RPBE, without dispersion, has the same sign as r²SCAN+rVV10.", "zero_point_term_to_add_eV": {"r²SCAN+rVV10": -0.03}}, {"quantity": "reaction energy before anything leaves", "definition": "The energy of the path's end less that of the surface before the step. The path's end may not be the adsorbed product's lowest form.", "eV": {"r²SCAN+rVV10": 0.19, "rev-vdW-DF2": 0.16, "RPBE": 0.17}, "agreement": "The slab's 2 methods with dispersion agree on the sign, and span 0.03 eV, or 16% of r²SCAN+rVV10's value. RPBE, without dispersion, has the same sign as r²SCAN+rVV10.", "zero_point_term_to_add_eV": {"r²SCAN+rVV10": -0.01}}, {"quantity": "desorption energy of what leaves", "definition": "The energy of the products apart less that of the path's end. It includes the surface's relaxation afterwards, and no barrier to it was searched for. The path's end may not be the adsorbed product's lowest form.", "eV": {"r²SCAN+rVV10": 5.34, "rev-vdW-DF2": 5.57, "RPBE": 3.58}, "agreement": "The slab's 2 methods with dispersion agree on the sign, and span 0.23 eV, or 4% of r²SCAN+rVV10's value. RPBE, without dispersion, has the same sign as r²SCAN+rVV10.", "zero_point_term_to_add_eV": {"r²SCAN+rVV10": -0.02}}, {"quantity": "reaction energy to the lowest adsorbed product found", "definition": "The energy of the lowest adsorbed product of a separate search, to which no path was calculated, less that of the surface before the step. In it the adatom is on 4 terrace atoms, and has I at 2.60 Å (on 1 terrace atom) and I at 2.65 Å (on 2 terrace atoms).", "eV": {"r²SCAN+rVV10": -0.33, "rev-vdW-DF2": -0.3, "RPBE": -0.04}, "agreement": "The slab's 2 methods with dispersion agree on the sign, and span 0.03 eV, or 9% of r²SCAN+rVV10's value. RPBE, without dispersion, has the same sign as r²SCAN+rVV10."}, {"quantity": "desorption energy from the lowest adsorbed product found", "definition": "The energy of the products apart less that of this adsorbed product. No barrier to it was searched for.", "eV": {"r²SCAN+rVV10": 5.86, "rev-vdW-DF2": 6.03, "RPBE": 3.78}, "agreement": "The slab's 2 methods with dispersion agree on the sign, and span 0.17 eV, or 3% of r²SCAN+rVV10's value. RPBE, without dispersion, has the same sign as r²SCAN+rVV10."}], "rate_constants": {"about": "log₁₀ of rates in s⁻¹ over one saddle at one site, by harmonic transition-state theory. Each takes its method's energies, and r²SCAN+rVV10's quantum vibrations of the atoms that the zero-point terms cover, with those under 50 cm⁻¹ raised to that. The spread is that of the methods with dispersion. It isn't the whole error, since tunnelling, other paths, anharmonic motion and the other atoms' entropy are left out. None is given where a barrier is too low for the theory, or from a molecule that the method binds by under 3kT. They haven't been checked against measurements, and aren't rates of growth or etching.", "tables": [{"of": "From the surface before the step over the saddle. The products lie above this saddle, so the whole step can be far slower.", "rates": [{"celsius": 25, "log10_per_second": {"r²SCAN+rVV10": 7.9, "rev-vdW-DF2": 8.3, "RPBE": 8.6}, "spread_in_decades": 0.4}, {"celsius": 250, "log10_per_second": {"r²SCAN+rVV10": 9.9, "rev-vdW-DF2": 10.1, "RPBE": 10.3}, "spread_in_decades": 0.2}, {"celsius": 600, "log10_per_second": {"r²SCAN+rVV10": 10.9, "rev-vdW-DF2": 11.0, "RPBE": 11.1}, "spread_in_decades": 0.1}]}, {"of": "Backwards from the path's end over the saddle.", "rates": [{"celsius": 25, "log10_per_second": {"r²SCAN+rVV10": 10.8, "rev-vdW-DF2": 10.6, "RPBE": 11.0}, "spread_in_decades": 0.2}, {"celsius": 250, "log10_per_second": {"r²SCAN+rVV10": 11.4, "rev-vdW-DF2": 11.2, "RPBE": 11.5}, "spread_in_decades": 0.2}, {"celsius": 600, "log10_per_second": {"r²SCAN+rVV10": 11.7, "rev-vdW-DF2": 11.6, "RPBE": 11.7}, "spread_in_decades": 0.1}]}]}, "notes": ["In the surface after the step the other adsorbed I atoms are in the lowest arrangement that was relaxed for this record, so the energies to the gas include their rearranging.", "In rev-vdW-DF2 the atoms' moments differ much from r²SCAN+rVV10's in the surface before the step, the saddle and the path's end.", "In RPBE the atoms' moments differ much from r²SCAN+rVV10's in the surface before the step, the saddle and the path's end."], "states": {"about": "All of these are r²SCAN+rVV10's, unless a key names another method. An atom's number is its place in the cell, and a bonded neighbour is any atom within about 1.3 times the sum of the covalent radii, which at a saddle can be a mere contact. Energies count from the surface before the step, with any arriving gas far away. An imaginary wavenumber is from DFT's curvature along a direction that the optimiser's model gave, so its size is a lower limit. Atoms' moments are Hirshfeld's. Where a molecule has no bound empty level, its LUMO is a state of its box. A d band's centre is taken from 10 eV below the Fermi level to 5 eV above. The dipole is the whole cell's, and is positive where its positive end is on top.", "in_order": [{"state": "the surface before the step", "is": "a minimum", "energy_eV": 0.0, "lengths_Å": {"Ru65–I67": 3.51, "Ru59–I67": 2.75, "Ru64–I67": 2.7, "Ru60–I67": 2.73}, "bonded_neighbours_Å": {"Ru59": "10 Ru at 2.50 to 2.89, I67 2.75", "Ru60": "9 Ru at 2.56 to 2.73, I67 2.73", "Ru64": "9 Ru at 2.55 to 2.72, I67 2.70", "Ru65": "Ru54 2.34, Ru58 2.35, Ru59 2.50, I66 2.58", "I67": "Ru64 2.70, Ru60 2.73, Ru59 2.75"}, "bader_charges_e": {"Ru59": 0.03, "Ru60": 0.02, "Ru64": 0.02, "Ru65": 0.14, "I67": -0.17}, "moments_muB": {"cell": 1.26, "Ru59": 0.06, "Ru60": 0.0, "Ru64": 0.0, "Ru65": 0.81, "I67": 0.02}, "work_function_eV": 4.83, "d_band_centres_from_the_fermi_level_eV": {"Ru59": -2.0, "Ru60": -1.87, "Ru64": -1.88, "Ru65": -1.65}, "dipole_e_Å": 0.16}, {"state": "the path's start", "is": "a minimum", "energy_eV": 0.0, "lengths_Å": {"Ru65–I67": 3.51, "Ru59–I67": 2.75, "Ru64–I67": 2.7, "Ru60–I67": 2.73}}, {"state": "the saddle", "is": "a saddle", "energy_eV": 0.27, "lengths_Å": {"Ru65–I67": 3.09, "Ru59–I67": 2.71, "Ru64–I67": 2.71, "Ru60–I67": 3.49}, "angles_deg": {"Ru59–I67–Ru65": 51, "Ru64–I67–Ru65": 107, "Ru60–I67–Ru65": 91}, "imaginary_wavenumber_per_cm": 41, "bonded_neighbours_Å": {"Ru59": "10 Ru at 2.54 to 2.89, I67 2.71", "Ru60": "9 Ru at 2.55 to 2.72", "Ru64": "9 Ru at 2.56 to 2.72, I67 2.71", "Ru65": "Ru54 2.33, Ru58 2.37, Ru59 2.54, I66 2.59, I67 3.09", "I67": "Ru64 2.71, Ru59 2.71, Ru65 3.09, Ru63 3.18"}, "bader_charges_e": {"Ru59": 0.02, "Ru60": 0.01, "Ru64": 0.02, "Ru65": 0.16, "I67": -0.2}, "moments_muB": {"cell": 1.15, "Ru59": 0.06, "Ru60": -0.02, "Ru64": 0.0, "Ru65": 0.82, "I67": 0.03}, "work_function_eV": 4.87, "dipole_e_Å": 0.13, "other_bonds_since_the_reactants": "Ru63–I67 formed"}, {"state": "the path's end", "is": "a minimum", "energy_eV": 0.19, "lengths_Å": {"Ru65–I67": 3.0, "Ru59–I67": 2.75, "Ru64–I67": 2.77, "Ru60–I67": 3.94}, "bonded_neighbours_Å": {"Ru59": "10 Ru at 2.55 to 2.89, I67 2.75", "Ru60": "9 Ru at 2.55 to 2.71", "Ru64": "9 Ru at 2.57 to 2.73, I67 2.77", "Ru65": "Ru54 2.31, Ru58 2.39, Ru59 2.55, I66 2.60, I67 3.00", "I67": "Ru63 2.74, Ru59 2.75, Ru64 2.77, Ru65 3.00"}, "bader_charges_e": {"Ru59": 0.02, "Ru60": -0.01, "Ru64": 0.01, "Ru65": 0.15, "I67": -0.17}, "moments_muB": {"cell": 0.96, "Ru59": 0.05, "Ru60": -0.01, "Ru64": 0.0, "Ru65": 0.7, "I67": 0.02}, "work_function_eV": 4.84, "dipole_e_Å": 0.15, "other_bonds_since_the_reactants": "Ru63–I67 formed"}, {"state": "the surface after the step", "is": "a minimum", "bonded_neighbours_Å": {"Ru59": "9 Ru at 2.58 to 2.73, I70 2.71", "Ru60": "9 Ru at 2.56 to 2.74, I70 2.75", "Ru64": "9 Ru at 2.57 to 2.73, I70 2.72"}, "bader_charges_e": {"Ru59": 0.0, "Ru60": 0.02, "Ru64": 0.02}, "work_function_eV": 4.38, "dipole_e_Å": 0.42}, {"state": "the leaving gas", "is": "a molecule of RuI₂", "lengths_Å": {"Ru65–I67": 2.55}, "bonded_neighbours_Å": {"Ru65": "I66 2.55, I67 2.55", "I67": "Ru65 2.55"}, "bader_charges_e": {"Ru65": 0.69, "I67": -0.34}, "moments_muB": {"molecule": 4.0, "Ru65": 3.28, "I66": 0.36, "I67": 0.36}, "homo_lumo_gap_eV": {"r²SCAN+rVV10": 1.21}}]}, "structures": {"about": "Positions in Å of the reacting groups and the atoms that hold them, with the vacuum along +z. The minima and saddles are r²SCAN+rVV10's. The slab is periodic in its plane, so two bonded atoms may be printed a cell apart.", "the path's start": "Ru54 2.61 3.07 12.35; Ru58 5.51 3.04 12.35; Ru59 4.05 5.53 12.37; Ru60 2.70 7.81 12.29; Ru63 6.75 5.44 12.30; Ru64 5.40 7.78 12.29; Ru65 4.06 3.71 14.08; I66 4.03 3.29 16.62; I67 4.07 7.18 14.57", "the saddle": "Ru54 2.60 3.08 12.36; Ru58 5.50 3.04 12.36; Ru59 4.04 5.53 12.34; Ru60 2.69 7.80 12.28; Ru63 6.74 5.46 12.31; Ru64 5.39 7.78 12.28; Ru65 4.03 3.70 14.09; I66 3.74 3.12 16.60; I67 4.93 6.59 14.67", "the path's end": "Ru54 2.59 3.07 12.35; Ru58 5.50 3.04 12.37; Ru59 4.03 5.54 12.36; Ru60 2.70 7.80 12.28; Ru63 6.75 5.46 12.31; Ru64 5.37 7.77 12.30; Ru65 3.97 3.67 14.09; I66 3.50 3.19 16.60; I67 5.46 6.23 14.60"}, "run_times": ["search for an adatom's site with the learned potential PET-MAD and D3(BJ), 2 runs (70 atoms): 321 to 515 s each on 16 vCPUs (AMD EPYC, Intel Xeon).", "r²SCAN+rVV10 relaxation, with the learned potential PET-MAD choosing the steps, 10 runs (67 to 70 atoms): 182 to 2,792 s each on 16 vCPUs (AMD EPYC, AMD EPYC 9755, Intel Xeon, Intel Xeon 6975P-C).", "r²SCAN+rVV10 single point, with a search for lower electronic states, 13 runs (67 to 70 atoms): 525 to 3,680 s each on 16 vCPUs (AMD EPYC, AMD EPYC 9755, Intel Xeon, Intel Xeon 6975P-C).", "r²SCAN+rVV10 relaxations of a molecule in the DFT code, from several shapes and spins (3 atoms): 2,074 s on 8 vCPUs (Intel Xeon).", "starts for a second search with the learned potential PET-MAD and D3(BJ), 2 runs (70 atoms): 139 to 142 s each on 8 vCPUs (Intel Xeon).", "searches for saddles and their ends with a learned potential, and not DFT, 7 runs (70 atoms): 11 to 40 s each on one shared H100.", "single points on a second search's paths with the learned potential PET-MAD and D3(BJ), 2 runs (70 atoms): 35 to 45 s each on 4 vCPUs (AMD EPYC).", "search for the step's paths with the learned potential PET-MAD and D3(BJ), 2 runs (70 atoms): 952 to 1,107 s each on 16 vCPUs (AMD EPYC, Intel Xeon).", "r²SCAN+rVV10 search for saddles and their ends in the DFT code, with the learned potential PET-MAD choosing the steps (70 atoms): 5,716 s on 16 vCPUs (Intel Xeon).", "relaxations with the learned potential PET-MAD and D3(BJ) (67 atoms): 207 s on 8 vCPUs (Intel Xeon).", "r²SCAN+rVV10 relaxation of a molecule in the DFT code, with the learned potential PET-MAD choosing the steps, 2 runs (3 atoms): 420 to 804 s each on 8 vCPUs (Intel Xeon).", "r²SCAN+rVV10 single point of a molecule in the DFT code, with a search for lower electronic states, 2 runs (3 atoms): 57 to 119 s each on 8 vCPUs (AMD EPYC, Intel Xeon).", "rev-vdW-DF2 single point of a molecule in the DFT code, with a search for lower electronic states (3 atoms): 28 s on 8 vCPUs (AMD EPYC).", "RPBE single point of a molecule in the DFT code, with a search for lower electronic states (3 atoms): 15 s on 8 vCPUs (AMD EPYC).", "rev-vdW-DF2 single point, with a search for lower electronic states, 2 runs (70 atoms): 575 to 591 s each on 16 vCPUs (Intel Xeon).", "RPBE single point, with a search for lower electronic states, 2 runs (70 atoms): 261 to 277 s each on 16 vCPUs (AMD EPYC, Intel Xeon).", "rev-vdW-DF2 single points on 3 structures in the DFT code, with a search for lower electronic states (70 atoms): 1,650 s on 16 vCPUs (Intel Xeon).", "RPBE single points on 3 structures in the DFT code, with a search for lower electronic states (70 atoms): 666 s on 16 vCPUs (AMD EPYC).", "r²SCAN+rVV10 force constants by finite differences in the DFT code, 4 runs (67 to 70 atoms): 964 to 5,962 s each on 16 vCPUs (AMD EPYC, Intel Xeon).", "r²SCAN+rVV10 force constants by finite differences in the DFT code (3 atoms): 105 s on 8 vCPUs (AMD EPYC).", "relaxations with a learned potential, and not DFT (70 atoms): 1 s on one shared H100."]}